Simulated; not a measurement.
{"formula": "ZrSnO4", "space_group": "C2/c", "property": "lattice thermal conductivity", "of": {"temperature_K": 600}, "method": {"name": "the phonons' Boltzmann equation with three-phonon, four-phonon and isotope scattering, and wave-like tunnelling between branches, on forces from r²SCAN", "program": "The DFT code, phono3py 4.13 and FourPhonon 1.3, with our own scripts for the force constants", "known_error": "In our test of r²SCAN near 300 K on 7 crystals with such strongly damped phonons, it was typically a factor of 1.4 from the measured value, and mostly too low."}, "notes": ["The crystal is taken as perfectly ordered, and any mixing of its elements on one kind of site, as in a solid solution, would usually lower the conductivity, and greatly if their masses differ widely.", "The conductivity is a mean over directions, for the perfect lattice as it is at 0 K, whether or not that survives to this temperature.", "The force constants were fitted to the forces in 118 randomly displaced supercells, with Born charges found by perturbation theory with r²SCAN.", "The strongest bonds set the cubic forces' share, which says little of a loosely held atom.", "The carriers' medians are weighted by the heat that each mode carries, and that of the free path needn't be the product of the other two. These medians follow whichever modes still carry the heat, so more scattering can raise them.", "Branches are counted from the lowest at each wavevector.", "The phonons' mesh has 770 wavevectors, and a listed mode's share of the heat is that of all its equivalent wavevectors together. The modes nearest Γ also stand for the longer waves that the mesh misses, so their shares, and those of the lowest frequencies, depend on the mesh.", "Tunnelling between branches is in the conductivity, and is left out of the shares of the heat and of the medians.", "An element's sites are numbered in the order in which the structure lists them.", "Wavevectors q are in the reciprocal axes of the conventional cell. After ≡ comes the shortest equivalent one.", "The values leave out spin–orbit coupling.", "The remaining notes are on the crystal's structure and ground state.", "The gap in r²SCAN is typically 20 to 30% too narrow, by our tests."], "caution": "Some of these results are doubtful; see the notes after them.", "values": {"conductivity_W_per_m_K": 3.5, "conductivity_by_axis_W_per_m_K": {"a": 4.2, "b": 2.7, "c": 3.7}, "principal_conductivities_W_per_m_K": [2.7, 3.6, 4.3], "isotopically_pure_conductivity_W_per_m_K": 3.5, "conductivity_in_100_nm_grains_W_per_m_K": 3.0, "conductivity_by_axis_within_one_100_nm_grain_W_per_m_K": {"a": 3.5, "b": 2.3, "c": 3.1}, "frequency_below_which_heat_is_carried_in_100_nm_grains_cm-1": {"50%": 95, "90%": 384}, "percent_of_heat_by_the_lowest_three_branches_in_100_nm_grains": 61, "lattice_thermal_diffusivity_mm2_per_s": 1.1, "isochoric_heat_capacity_MJ_per_m3_K": 3.33, "heat_carriers": {"median_free_path_nm": 10, "median_speed_km_per_s": 3.4, "median_lifetime_ps": 2.6, "percent_of_heat_capacity_that_carries_half_the_heat": 0.8}, "frequency_below_which_heat_is_carried_cm-1": {"50%": 80, "90%": 334}, "percent_of_heat_by_frequency_cm-1": {"0 to 50": 23, "50 to 100": 38, "100 to 150": 12, "150 to 200": 9, "200 to 250": 4, "250 to 300": 3, "300 to 350": 2, "350 to 400": 2, "400 to 450": 2, "450 to 500": 1, "over 500": 4}, "percent_of_heat_by_branch": {"1": 17, "2": 28, "3": 23, "4": 2, "5": 2, "6": 3, "7 to 36": 24}, "modes_that_carry_the_most_heat": [{"branch": 3, "at": "q = (1/7, 0, −1/11)", "equivalent_wavevectors": 2, "frequency_cm-1": 56, "speed_km_per_s": 7.7, "lifetime_ps": 13, "percent_of_heat": 4.0}, {"branch": 2, "at": "q = (0, 0, 1/11)", "equivalent_wavevectors": 2, "frequency_cm-1": 37, "speed_km_per_s": 4.3, "lifetime_ps": 30, "percent_of_heat": 3.3}, {"branch": 2, "at": "q = (1/7, 0, −1/11)", "equivalent_wavevectors": 2, "frequency_cm-1": 31, "speed_km_per_s": 4.7, "lifetime_ps": 27, "percent_of_heat": 3.0}, {"branch": 3, "at": "q = (0, 0, 1/11)", "equivalent_wavevectors": 2, "frequency_cm-1": 55, "speed_km_per_s": 6.6, "lifetime_ps": 9.1, "percent_of_heat": 2.3}, {"branch": 3, "at": "q = (1/7, 0, 0)", "equivalent_wavevectors": 2, "frequency_cm-1": 73, "speed_km_per_s": 7.5, "lifetime_ps": 7.3, "percent_of_heat": 2.2}, {"branch": 3, "at": "q = (0, 1/5, 0)", "equivalent_wavevectors": 2, "frequency_cm-1": 42, "speed_km_per_s": 6.5, "lifetime_ps": 11, "percent_of_heat": 2.1}, {"branch": 2, "at": "q = (1/7, 1/5, −1/11)", "equivalent_wavevectors": 4, "frequency_cm-1": 39, "speed_km_per_s": 4.2, "lifetime_ps": 14, "percent_of_heat": 2.0}, {"branch": 1, "at": "q = (1/7, 1/5, −1/11)", "equivalent_wavevectors": 4, "frequency_cm-1": 37, "speed_km_per_s": 4.2, "lifetime_ps": 11, "percent_of_heat": 1.7}], "heat_capacity_weighted_anharmonic_linewidth_percent_of_frequency": 5.3, "cubic_forces_at_classical_thermal_displacements_percent_of_harmonic": 19, "four_phonon_percent_of_heat_carrying_phonons_scattering": 10, "tunnelling_percent_of_conductivity": 22}, "structure": {"cell": {"a": 6.844, "b": 10.61, "c": 5.061, "beta": 131.5}, "sites": [["Zr", "4e", 0, 0.1366, 0.25], ["Sn", "4e", 0, 0.5978, 0.25], ["O", "8f", 0.1783, 0.2851, 0.6601], ["O", "8f", 0.2432, 0.031, 0.7441]], "relaxed_in": "r²SCAN", "starting_structure": "a calculated one from the Alexandria database"}, "ground_state": {"method": "r²SCAN", "program": "dft", "energy_above_hull_meV_per_atom": 67, "magnetic_order": "none"}, "notes_on_the_results": {"notes": ["The direction of the lowest principal value lies along b.", "The conductivity would be 9% higher without four-phonon scattering, and unchanged in the relaxation-time approximation.", "Our own correction for the longest sound waves, which phono3py's mesh samples poorly, gives 11% of the conductivity.", "The grains' walls are taken to scatter every phonon. The conductivity in grains includes 0.76 W/(m K) of tunnelling, which was calculated again with the walls' scattering added to the modes' widths. The values by axis within one grain include tunnelling.", "Tunnelling isn't calculated again for the mean values without four-phonon scattering and with one isotope of each element, but is held at 0.76 W/(m K).", "By the fitted force constants, the lowest optical mode at Γ is 136 cm⁻¹, moving the atoms mostly along b, with 58% of its kinetic energy on Sn, 28% on Zr and 14% on O (10% on O2); and the lowest mode of the waves that double the cell, at the zone-boundary point q = (1, 0, 0) ≡ (0, 1, 0), is 70 cm⁻¹, moving the atoms mostly along a, with 43% of its kinetic energy on Zr, 38% on Sn and 19% on O (17% on O1). A mode can be low because its atoms are heavy, so these shares needn't show which atom is held most loosely.", "At 600 K its phonons are strongly damped. Heat then also shifts their frequencies, which is left out, and can change the value by a third or more.", "A separate calculation of its harmonic spectrum, by frozen waves, found no imaginary mode at its own wavevectors.", "The remaining notes are on the crystal's structure and ground state.", "Another structure of this formula, one from Alexandria in space group Cmmm, lies 26 meV per atom below the crystal."]}, "run_times": {"this_property": ["Drawing of randomly displaced supercells: 1 s on 4 vCPUs (AMD EPYC).", "r²SCAN single point, 100 runs: from 7 s (36 atoms, 4 k-points) to 29 s (60 atoms, 6 k-points) on 4 vCPUs (AMD EPYC), summing to 29 min.", "r²SCAN single point, 22 runs (60 atoms): from 7 s (2×2×2 k-mesh) to 12 s (12 k-points) on 16 vCPUs (AMD EPYC), summing to 3.4 min.", "r²SCAN DFPT permittivity and Born charges with their ground state (12 atoms, 75 k-points, further k-points of its own for the field's response): 10 s on 16 vCPUs (AMD EPYC).", "phono3py and FourPhonon, phonon Boltzmann transport with three-phonon scattering and randomly sampled four-phonon processes, after a fit of force constants to given forces (12 atoms, 770 three-phonon q-points): 6.7 min on 16 vCPUs (AMD EPYC).", "Together these used 4.6 vCPU-hours."]}}